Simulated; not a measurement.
{"formula": "PbO", "space_group": "P6_3mc", "property": "band gap", "method": {"name": "HSE06, without phonons or spin–orbit coupling, but for the values that name the coupling", "program": "dft", "known_error": "In our tests on 150 semiconductors to which it gave 1 to 4 eV, HSE06 missed the measured gap by 0.3 eV on average, and was up to about 1 eV too narrow in ionic ones."}, "notes": ["The change that spin–orbit coupling makes to the gap is from HSE06 made self-consistent with it."], "caution": "The crystal's structure or ground state is in some doubt; see the notes after the results.", "values": {"band_gap_eV": 2.38, "gap_type": "indirect", "valence_top_at": "Γ", "conduction_bottom_at": "M", "least_direct_gap_eV": 2.82, "least_direct_gap_at": "M", "band_gap_with_spin_orbit_eV": 2.36, "least_direct_gap_with_spin_orbit_eV": 2.8}, "measured": ["Measured on PbO (phase not stated): band gap 1.9 eV (298 K).", "Measured on PbO (α-PbO litharge, tetragonal, P4/nmm): band gap 1.92 eV.", "Measured on PbO (litharge (α, tetragonal), P4/nmm): band gap 1.9 eV.", "Measured on PbO (P4/nmm): smallest direct gap 2.84 eV (300 K, optical absorption)."], "structure": {"cell": {"a": 3.982, "c": 12.191}, "sites": [["Pb", "2a", 0, 0, 0], ["Pb", "2b", "1/3", "2/3", 0.2338], ["O", "2a", 0, 0, 0.1843], ["O", "2b", "1/3", "2/3", 0.05]], "relaxed_in": "r²SCAN+rVV10", "starting_structure": "a calculated one from the Alexandria database"}, "ground_state": {"method": "r²SCAN+rVV10", "program": "dft", "energy_above_hull_meV_per_atom": 87, "band_gap_eV": 1.83, "band_gap_with_spin_orbit_eV": 1.82, "magnetic_order": "none"}, "notes_on_the_results": {"notes": ["The remaining notes are on the crystal's structure and ground state.", "The crystal lies 87 meV per atom above another structure of this formula, a measured one (COD 9012701) in space group P4/nmm."]}, "run_times": {"this_property": ["HSE06 single point with band energies, 2 runs (8 atoms, bands at 1 k-point): 9 s (50 k-points) and 14 s (72 k-points) on 16 vCPUs (AMD EPYC).", "HSE06+SOC single point with band energies (8 atoms, 50 k-points, bands at 1 k-point): 58 s on 16 vCPUs (AMD EPYC).", "Together these used 22 vCPU-minutes."]}}